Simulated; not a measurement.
{"formula": "ScMg3Pt4", "space_group": "Pmma", "property": "optical response and colour of a metal", "method": {"name": "r²SCAN", "program": "dft", "known_error": "In our tests on 21 metals, its reflectance near 633 nm missed the measured one by 4 percentage points in the median, but by 19 to 28 in copper, TiN and AuAl₂, and in an earlier test by 38 in VN."}, "notes": ["The spectrum is that of independent particles, without local fields or spin–orbit coupling. The free electrons' damping isn't calculated, but taken as 0.1 eV. The transitions between bands are smeared by 0.1 eV, and their lifetimes, which would smooth peaks and dips, are left out.", "A reflectance is a flat surface's at normal incidence, and the colour is that of its mirror reflection in daylight. They and ε are means over polarisations. The film is free-standing and has that mean ε, and the sunlight is AM1.5G. The sphere is far smaller than the wavelength, and a value for a range is a mean over photon energy.", "The lowest plasmon is taken as the first energy at which ε₁ rises through zero with an ε₂ under 2, or under 5 if that zero is sharp. The strongest peak of energy loss can lie far higher. Over 8 eV ε₁ often grazes zero, so the plasmon can be many eV wide, and another zero could have counted. Its energy hasn't been tested against measurement."], "values": {"unscreened_plasma_energy_of_free_electrons_eV": 5.96, "least_unscreened_plasma_energy_over_polarisations_eV": 5.15, "polarisation_of_plasmon_and_onset": "along a", "lowest_plasmon_eV": 13.84, "interband_onset_eV": null, "reflectance_percent": {"450 nm": 56, "550 nm": 66, "633 nm": 71, "650 nm": 71}, "permittivity_at_633_nm": {"ε1": -14, "ε2": 17}, "interband_ε2": {"0.5 eV": 52, "0.75 eV": 32, "1 eV": 27, "1.25 eV": 29, "1.5 eV": 30, "2 eV": 16, "3 eV": 8.6, "5 eV": 7.0}, "plasmonic_quality_−ε1/ε2_at_633_nm": 0.81, "colour_CIELAB": {"L*": 85, "a*": 0, "b*": 9, "C*": 9}, "sunlight_absorbed_by_an_opaque_piece_percent": 31, "daylight_through_a_10_nm_film_percent": 29, "width_of_hyperbolic_range_eV": 0.0, "absorption_of_a_small_sphere_in_water_um2_per_um3": {"400 to 700 nm": 22, "700 to 1350 nm": 4.0}, "mean_interband_ε2_from_800_to_2500_nm": 31}, "structure": {"cell": {"a": 9.257, "b": 5.979, "c": 4.647}, "sites": [["Sc", "2a", 0, 0, 0], ["Mg", "2b", 0, 0.5, 0], ["Mg", "2e", 0.25, 0, 0.4681], ["Mg", "2f", 0.25, 0.5, 0.4617], ["Pt", "4h", 0, 0.2535, 0.5], ["Pt", "4k", 0.25, 0.2541, 0.9592]], "relaxed_in": "r²SCAN", "starting_structure": "a calculated one from the Alexandria database"}, "ground_state": {"method": "r²SCAN", "program": "dft", "energy_above_hull_meV_per_atom": 7, "magnetic_order": "none"}, "notes_on_the_results": {"notes": ["The free electrons' plasma energy is 5.96 eV (6.4 along a, 5.1 along b and 6.2 along c). The plasmon is given for light polarised along a, where the crystal conducts best. That polarisation's ε₁ first rises through zero at 4.25 eV, but with an ε₂ of 6.3 that is too damped to count as a plasmon. The lowest zero that is sharp, or has little loss, is the plasmon at 13.84 eV.", "For light polarised along a, the ε₂ of the transitions between bands is already over 1 at 0.3 eV, the lowest energy that is looked at, so no onset is given. A clear window, in which it stays under 1 just above the plasmon, is looked for only where the plasmon lies under 5 eV.", "At 633 nm, by axis, ε is −16 + 15i along a, −9.2 + 22i along b and −16 + 15i along c. Depending on the polarisation, it reflects 74% along a, 64% along b and 74% along c, a contrast of 10 points.", "The absorption of a small sphere of it in water has no strong, clear peak between 0.5 and 5 eV, but rises to 63 μm² per μm³ by 5 eV. The sphere's plasmon needs ε₁ near −3.5 and a small ε₂.", "From 4.63 eV to 5.15 eV, ε₁ is negative for one polarisation and positive for another, and that is the widest of several such stretches. But to count as hyperbolic it has to be larger in size than ε₂ in both, and no such range is 0.05 eV wide. Within that stretch it comes nearest at 5.00 eV, where ε is −0.88 + 6.7i along a, 0.99 + 7.6i along b and −0.63 + 6.8i along c."]}, "run_times": {"this_property": ["r²SCAN single point with independent-particle optics (16 atoms, 240 k-points, 120-point k-mesh for the optics, 243 bands, k·p interpolation between the k-points): 4.1 min on 4 vCPUs (Intel Xeon 6975P-C)."]}}